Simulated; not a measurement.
{"material": "amorphous SiO₂/largely crystalline HfO₂ with an oxide layer of 75% Lu and 25% V", "family": "dipole layers between amorphous silica and largely crystalline hafnia", "design": {"dopant": "Lu", "codopant": "V", "share": 25}, "added_cations_1e14_per_cm2": {"Lu": 5.44, "V": 1.81}, "method": "Learned potentials made this structure. NEP89 quenched the two films, and PET-MAD relaxed them, and then, with every mass set to 25 u, melted the middle of the stack at 5000 K, held it at 3200 K for 4.5 ps, cooled it to 1400 K in 9 ps and then to 100 K, and relaxed it. r²SCAN at 500 eV (PAW, Γ point, dipole correction) then relaxed it for up to 12 steps, towards 0.12 eV/Å. Atoms tagged 0 stayed where the potentials put them, and those tagged 2 moved as one body. The undoped stacks' and crystalline oxides' values were calculated beforehand in the DFT code, with the same PAW files. A threshold shift is the vacuum step of a blank, which is the same stack with a layer of HfO₂, less this stack's.", "check_against_measurements": "This method missed its check: for six elements, differences between mean shifts were 0.32 V off, where 0.25 was allowed and predicting no change gives 0.44. That supports a large change's direction, and not its size. The other quantities are unchecked. No measured shift was compared for Lu. No measured shift was compared for V.", "limits": "There is no silicon channel, gate metal or fixed charge, and the layer was put at the interface by hand. The potentials have no explicit long-range electrostatics. PET-MAD's energies favour large dipoles more than r²SCAN's do, so it probably exaggerates differences between layers. The slab's free faces can set its gap. The melt's height is fixed by an assumed volume for each oxide, which the added thickness mostly repeats.", "note": "This is one small glass. Its step scatters from glass to glass by 0.6 to 1.2 V, depending on the layer, so only the mean of many is a prediction. A state's shares are as the DFT code divides it among the atoms, and another division would give other shares.", "zero_of_the_shifts": "The blank only adds HfO₂ to HfO₂, which should shift nothing, yet its vacuum step lies 0.26 ± 0.05 V from that of the stack with no layer, for an unknown cause. So the zero of these shifts is unsure by about that much, and those from the blank were mostly more negative than the measured ones. This layer's mean shift is negative from the blank and positive from the stack with no layer, so the calculation doesn't show which way it moves a threshold.", "threshold_shift_of_all_cells_V": {"mean": -0.107, "standard_error": 0.081, "cells": 127, "mean_from_the_stack_with_no_layer": 0.166}, "r2SCAN": {"vacuum_step_hafnia_less_silica_eV": -0.892, "slab_gap_eV": 2.373, "highest_filled_state_shares": {"Si": 0.01, "O": 0.86, "Hf": 0.02, "V": 0.0, "Lu": 0.11}, "lowest_empty_state_shares": {"Si": 0.01, "O": 0.26, "Hf": 0.02, "V": 0.7, "Lu": 0.01}, "threshold_shift_V": -1.021, "largest_force_left_eV_per_angstrom": 0.065, "dopants": {"Lu": {"effective_coordination_number": 5.97, "oxygen_bond_angstrom": 2.2, "share_of_its_oxygens_on_Si": 0.27, "share_of_its_oxygens_on_Hf": 0.69}, "V": {"effective_coordination_number": 3.87, "oxygen_bond_angstrom": 1.706, "share_of_its_oxygens_on_Si": 0.25, "share_of_its_oxygens_on_Hf": 0.5}}, "Si_O_Si_bridges": 43, "oxygens_on_one_Si": 10, "O_O_bonds": 0}, "structure_from_the_learned_potentials": {"cell_angstrom": [10.5, 10.5, 29.0], "elements": "Si Si O O O O Si Si O Si Si Si O O Si O O O O O Si Si Si O Si Si O O Si Si O Si O O O O O Si Si O O O O O O O O O O O Si O Si O O O Si O O O Si O O O O O O O O Si Si O O O O O O O O Hf Hf O Hf Hf O O Hf O O Hf Hf O O O Hf O O O O O O O Hf O O Hf Hf Hf Hf O O Hf Hf O O O Hf Hf O O O O O O Hf O O Hf Hf O O O O Hf O O Hf O O O Hf O Hf O O O V Lu O O O V O O O Lu O O O O O Lu O Lu Lu Lu", "tags": "0101000101110111110101010110000011101111000110111011010110100001100110101222221122222221122112121212111111122221122122211121221212122111112211111111111111111111111111", "positions_angstrom": [[0.085, 1.847, 6.254], [1.359, 8.497, 9.399], [5.733, 1.923, 8.917], [10.08, 2.445, 16.041], [9.48, 2.924, 5.623], [9.494, 8.159, 6.194], [8.336, 3.964, 6.25], [5.073, 0.478, 15.33], [6.788, 7.422, 5.964], [3.216, 1.929, 10.892], [6.837, 2.095, 10.087], [0.501, 1.227, 12.446], [6.843, 3.628, 5.675], [6.736, 5.58, 15.971], [3.942, 9.611, 10.461], [7.225, 7.991, 15.19], [6.988, 6.298, 10.472], [4.813, 6.678, 14.519], [8.656, 5.58, 6.146], [1.283, 6.736, 14.077], [0.212, 9.227, 6.545], [9.869, 4.855, 10.997], [4.4, 2.756, 8.522], [5.89, 5.184, 12.579], [8.275, 7.118, 6.626], [8.264, 7.103, 9.835], [2.365, 9.361, 10.334], [4.267, 8.167, 5.183], [3.259, 9.254, 5.933], [3.869, 7.798, 8.301], [1.657, 8.867, 5.822], [5.261, 3.991, 5.936], [1.372, 4.051, 14.238], [9.526, 6.091, 10.001], [5.906, 0.618, 13.891], [4.216, 2.88, 5.311], [1.179, 0.929, 13.89], [5.362, 0.681, 12.379], [4.679, 5.29, 13.657], [3.556, 3.163, 9.882], [1.594, 2.156, 5.705], [10.28, 0.24, 6.058], [2.362, 7.375, 8.729], [4.661, 8.392, 9.63], [1.715, 1.896, 11.498], [8.092, 7.309, 8.246], [8.297, 1.714, 9.491], [0.688, 5.123, 11.913], [6.672, 3.63, 10.589], [3.715, 9.208, 7.504], [7.007, 4.977, 11.43], [8.445, 8.561, 10.563], [5.203, 6.975, 5.862], [5.402, 1.789, 16.329], [8.313, 3.641, 7.83], [10.281, 0.033, 11.589], [9.786, 8.948, 11.462], [0.012, 2.103, 7.856], [0.377, 8.108, 10.596], [4.516, 6.73, 7.302], [3.172, 1.799, 5.982], [5.078, 5.465, 5.236], [3.427, 1.845, 7.593], [3.212, 5.19, 12.925], [10.007, 3.592, 9.96], [3.462, 0.288, 5.426], [4.916, 3.97, 7.548], [4.175, 1.895, 12.276], [4.686, 9.76, 11.91], [9.313, 2.744, 8.724], [1.569, 5.371, 13.284], [0.502, 9.185, 8.164], [0.291, 0.667, 17.986], [4.262, 4.104, 22.004], [1.786, 2.349, 23.762], [4.595, 5.854, 23.816], [9.844, 2.347, 23.817], [1.786, 5.852, 23.763], [2.946, 7.628, 18.404], [6.786, 7.591, 19.592], [3.152, 9.351, 22.289], [7.034, 9.353, 23.761], [5.74, 7.6, 23.391], [0.488, 4.096, 23.392], [4.262, 0.602, 22.005], [1.734, 7.602, 21.804], [0.487, 7.598, 23.39], [10.353, 4.078, 18.252], [2.847, 9.431, 20.216], [0.49, 0.597, 23.392], [8.403, 9.35, 22.289], [5.412, 7.33, 17.427], [7.736, 3.582, 17.792], [9.514, 0.598, 22.004], [6.383, 3.588, 16.169], [6.985, 7.598, 21.804], [5.18, 4.05, 17.81], [1.786, 9.349, 23.762], [2.539, 2.497, 16.292], [7.036, 5.853, 23.764], [0.336, 9.427, 19.852], [8.217, 7.684, 18.156], [6.683, 4.056, 19.534], [5.575, 2.075, 19.346], [5.72, 9.353, 19.308], [9.545, 6.051, 18.29], [3.824, 2.438, 18.14], [3.151, 5.853, 22.289], [5.737, 0.6, 23.392], [4.594, 9.35, 23.816], [7.032, 2.349, 23.761], [9.556, 9.384, 18.29], [1.262, 7.369, 16.028], [9.845, 5.848, 23.814], [1.734, 4.1, 21.806], [2.975, 0.585, 18.06], [8.401, 2.347, 22.29], [8.402, 5.848, 22.289], [4.592, 2.354, 23.817], [8.15, 9.315, 20.162], [2.904, 2.321, 20.078], [0.312, 2.277, 19.933], [9.512, 4.096, 22.005], [8.105, 2.384, 20.097], [3.152, 2.353, 22.289], [6.984, 0.6, 21.805], [8.187, 0.531, 18.158], [5.737, 4.102, 23.393], [1.312, 4.134, 19.829], [6.982, 4.102, 21.806], [8.122, 5.646, 19.903], [1.735, 0.603, 21.804], [9.513, 7.599, 22.002], [1.585, 7.686, 19.771], [2.496, 5.905, 16.463], [2.808, 5.782, 20.211], [6.853, 0.511, 19.699], [2.396, 9.002, 16.229], [4.263, 7.602, 22.002], [9.844, 9.348, 23.816], [1.622, 0.575, 19.703], [10.159, 9.238, 16.205], [9.418, 2.247, 18.413], [0.322, 5.948, 19.879], [9.867, 2.356, 12.871], [3.548, 0.636, 14.864], [5.996, 7.074, 15.792], [8.804, 9.181, 14.664], [0.326, 7.671, 18.082], [5.384, 9.658, 16.139], [6.531, 1.106, 11.349], [9.185, 2.269, 14.547], [4.789, 3.988, 14.666], [5.653, 5.87, 19.667], [2.535, 4.032, 18.26], [1.552, 0.41, 16.058], [10.212, 5.915, 16.385], [3.835, 0.694, 10.05], [8.556, 0.749, 14.63], [9.561, 8.451, 12.947], [8.536, 4.763, 11.966], [4.077, 9.224, 17.781], [7.83, 3.266, 14.76], [3.887, 5.798, 18.29], [3.01, 2.6, 14.204], [1.152, 4.207, 16.413]]}, "structure_after_r2SCAN": {"cell_angstrom": [10.5, 10.5, 29.0], "elements": "Si Si O O O O Si Si O Si Si Si O O Si O O O O O Si Si Si O Si Si O O Si Si O Si O O O O O Si Si O O O O O O O O O O O Si O Si O O O Si O O O Si O O O O O O O O Si Si O O O O O O O O Hf Hf O Hf Hf O O Hf O O Hf Hf O O O Hf O O O O O O O Hf O O Hf Hf Hf Hf O O Hf Hf O O O Hf Hf O O O O O O Hf O O Hf Hf O O O O Hf O O Hf O O O Hf O Hf O O O V Lu O O O V O O O Lu O O O O O Lu O Lu Lu Lu", "tags": "0101000101110111110101010110000011101111000110111011010110100001100110101222221122222221122112121212111111122221122122211121221212122111112211111111111111111111111111", "positions_angstrom": [[0.085, 1.847, 6.254], [1.344, 8.463, 9.379], [5.733, 1.923, 8.917], [9.881, 2.028, 15.762], [9.48, 2.924, 5.623], [9.494, 8.159, 6.194], [8.336, 3.964, 6.25], [4.923, 0.054, 15.163], [6.788, 7.422, 5.964], [3.224, 1.81, 10.816], [6.862, 2.003, 10.068], [0.44, 1.042, 12.26], [6.843, 3.628, 5.675], [6.635, 5.139, 15.86], [3.907, 9.523, 10.449], [7.081, 7.539, 14.935], [6.921, 6.177, 10.441], [4.661, 6.297, 14.517], [8.656, 5.58, 6.146], [1.251, 6.436, 13.977], [0.212, 9.227, 6.545], [9.83, 4.79, 10.971], [4.4, 2.756, 8.522], [5.868, 5.033, 12.564], [8.275, 7.118, 6.626], [8.192, 6.998, 9.818], [2.323, 9.281, 10.39], [4.267, 8.167, 5.183], [3.259, 9.254, 5.933], [3.869, 7.798, 8.301], [1.657, 8.867, 5.822], [5.261, 3.991, 5.936], [1.312, 3.714, 13.994], [9.445, 5.979, 9.945], [5.879, 0.377, 13.832], [4.216, 2.88, 5.311], [1.069, 0.666, 13.691], [5.389, 0.538, 12.312], [4.59, 4.967, 13.553], [3.547, 3.102, 9.882], [1.594, 2.156, 5.705], [10.28, 0.24, 6.058], [2.362, 7.375, 8.729], [4.661, 8.338, 9.621], [1.723, 1.745, 11.424], [8.092, 7.309, 8.246], [8.307, 1.656, 9.426], [0.699, 5.012, 11.774], [6.719, 3.513, 10.615], [3.715, 9.208, 7.504], [6.998, 4.877, 11.429], [8.367, 8.433, 10.579], [5.203, 6.975, 5.862], [5.167, 1.364, 16.181], [8.313, 3.641, 7.83], [10.239, -0.124, 11.374], [9.769, 8.793, 11.363], [0.012, 2.103, 7.856], [0.324, 7.951, 10.472], [4.516, 6.73, 7.302], [3.172, 1.799, 5.982], [5.078, 5.465, 5.236], [3.427, 1.845, 7.593], [3.177, 4.942, 12.757], [9.996, 3.519, 9.97], [3.462, 0.288, 5.426], [4.916, 3.97, 7.548], [4.206, 1.747, 12.179], [4.68, 9.642, 11.864], [9.313, 2.744, 8.724], [1.555, 5.103, 13.159], [0.502, 9.185, 8.164], [0.105, 0.186, 17.723], [4.073, 3.552, 21.698], [1.596, 1.796, 23.456], [4.405, 5.301, 23.51], [9.655, 1.794, 23.51], [1.597, 5.299, 23.456], [2.588, 7.076, 17.952], [6.574, 7.064, 19.28], [2.962, 8.798, 21.983], [6.845, 8.8, 23.454], [5.55, 7.047, 23.084], [0.299, 3.544, 23.085], [4.073, 0.049, 21.699], [1.545, 7.049, 21.497], [0.298, 7.045, 23.084], [10.149, 3.562, 17.984], [2.678, 8.859, 19.865], [0.301, 0.044, 23.086], [8.213, 8.797, 21.983], [5.269, 6.88, 17.327], [7.558, 3.062, 17.529], [9.325, 0.046, 21.698], [6.218, 3.128, 15.938], [6.796, 7.045, 21.497], [5.006, 3.568, 17.577], [1.596, 8.797, 23.456], [2.371, 2.01, 16.056], [6.847, 5.3, 23.457], [0.148, 8.93, 19.59], [7.999, 7.167, 17.837], [6.486, 3.54, 19.274], [5.396, 1.563, 19.092], [5.514, 8.853, 19.096], [9.332, 5.538, 17.989], [3.653, 1.935, 17.872], [2.962, 5.301, 21.983], [5.548, 0.047, 23.085], [4.404, 8.798, 23.51], [6.843, 1.797, 23.455], [9.352, 8.893, 18.041], [1.26, 6.882, 15.955], [9.656, 5.295, 23.508], [1.545, 3.548, 21.5], [2.794, 0.085, 17.778], [8.212, 1.795, 21.984], [8.213, 5.296, 21.982], [4.402, 1.801, 23.511], [7.971, 8.783, 19.848], [2.726, 1.774, 19.804], [0.128, 1.761, 19.673], [9.323, 3.543, 21.699], [7.926, 1.839, 19.817], [2.963, 1.8, 21.983], [6.795, 0.047, 21.498], [7.982, 0.024, 17.854], [5.548, 3.549, 23.086], [1.095, 3.619, 19.543], [6.793, 3.549, 21.5], [7.928, 5.12, 19.601], [1.545, 0.05, 21.498], [9.324, 7.046, 21.696], [1.354, 7.165, 19.479], [2.425, 5.304, 16.165], [2.606, 5.3, 19.912], [6.656, -0.009, 19.405], [2.308, 8.57, 15.932], [4.074, 7.05, 21.696], [9.655, 8.795, 23.51], [1.435, 0.07, 19.406], [10.035, 8.823, 16.001], [9.224, 1.739, 18.157], [0.109, 5.431, 19.588], [9.787, 2.156, 12.65], [3.441, 0.19, 14.581], [5.916, 6.646, 15.686], [8.68, 8.767, 14.489], [0.067, 7.182, 17.844], [5.243, 9.243, 15.989], [6.568, 0.965, 11.297], [9.027, 1.897, 14.263], [4.685, 3.609, 14.473], [5.454, 5.338, 19.448], [2.352, 3.518, 18.019], [1.404, -0.076, 15.781], [10.116, 5.434, 16.137], [3.823, 0.581, 9.958], [8.525, 0.328, 14.206], [9.676, 8.246, 12.838], [8.529, 4.733, 11.981], [3.861, 8.709, 17.587], [7.607, 2.8, 14.477], [3.703, 5.281, 18.035], [2.888, 2.2, 14.015], [0.98, 3.711, 16.162]]}, "run_times": ["melt and quench of 2 cells with the learned potential PET-MAD, 64 runs (166 atoms): 2,154 to 5,784 s each on 4 vCPUs (AMD EPYC, Intel Xeon).", "r²SCAN relaxation, 128 runs (166 atoms): 105 to 1,331 s each on 16 vCPUs (AMD EPYC, Intel Xeon).", "HSE06 single point, 4 runs (166 atoms): 448 to 877 s each on 16 vCPUs (AMD EPYC, Intel Xeon)."]}